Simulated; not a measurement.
{"formula": "OsB2", "space_group": "Pmmn", "property": "the elastic constants, and the bulk, shear and Young's moduli", "method": {"name": "small strains, starting from the crystal as relaxed in BLYP", "program": "our DFT code", "run_in": "BLYP", "as_run": ["Our DFT code strained the relaxed crystal, in BLYP."], "in_general": "The cell is strained slightly along each independent direction, its atoms are relaxed, and the elastic constants are read from the stresses, in the ground state's own method and magnetic order. The moduli are Hill's means for a dense polycrystal at 0 K. They say how a perfect crystal gives at first, and nothing of when it yields or breaks. Our DFT code, VASP or ABINIT gives the forces and stresses, and our own scripts fit the constants to them. Outside our DFT code they also relax the atoms, and they correct VASP's stress for its cutoff."}, "notes": ["Our DFT code strained the relaxed crystal, in BLYP."], "values": {"bulk_modulus_in_GPa": 278, "shear_modulus_in_GPa": 154, "Young's_modulus_in_GPa": 389}, "structure": {"origin_choice": 2, "cell": {"a": 2.931, "b": 4.745, "c": 4.132}, "sites": [["Os", "2a", 0.25, 0.25, 0.1587], ["B", "4e", 0.25, 0.0572, 0.6388]], "relaxed_in": "BLYP", "starting_structure": "a measured one from the Crystallography Open Database"}, "notes_on_the_results": {"notes": ["Elastic constants in GPa (atoms relaxed under strains of about 2%, x along a and y in the plane of a and b): C₁₁ = 485, C₁₂ = 149, C₁₃ = 112, C₂₂ = 518, C₂₃ = 172, C₃₃ = 650, C₄₄ = 156, C₅₅ = 79.4, C₆₆ = 177.", "A polycrystal, by Hill's mean: bulk modulus 278 GPa, shear modulus 154 GPa, Young's modulus 389 GPa, Poisson's ratio 0.27."]}, "run_times": {"this_calculation": ["Our DFT code, BLYP relaxation in a fixed cell for the elastic constants, 6 runs (6 atoms, 5,152 k-points): from 18 s (4 steps) to 35 s (5 steps) on 16 vCPUs (AMD EPYC), summing to 2.4 min."]}}